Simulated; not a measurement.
{"formula": "Ti8Ta2Rh", "space_group": "C2/m", "property": "plasma frequency and Fermi velocity", "method": {"name": "r²SCAN", "program": "The DFT code and BoltzTraP2 26.3.1", "known_error": "In our tests on 28 metals, its plasma frequencies missed the measured ones by 13% in the median and were mostly too high, most of all in the magnets Fe and FeSn, at 1.7 and 2.6 times the measured."}, "notes": ["BoltzTraP2 interpolated the bands from 6253 irreducible k-points. The sums over the Fermi surface are at 300 K, without spin–orbit coupling. The plasma frequency is Drude's, unscreened. All electrons are taken to have one mean free path λ, which isn't calculated. Correlations that make electrons heavier are left out.", "These are the figures of the magnetic order that is given, and can change much with that order."], "caution": "The crystal's structure or ground state is in some doubt; see the notes after the results.", "values": {"plasma_frequency_eV": 2.44, "rms_fermi_velocity_1e5_m_per_s": 1.98, "resistivity_times_mean_free_path_1e-16_ohm_m2": 18.4, "lowest_plasma_frequency_eV": 2.28, "highest_plasma_frequency_eV": 2.67, "resistivity_times_mean_free_path_along_best_axis_1e-16_ohm_m2": 16.3, "resistivity_times_mean_free_path_along_worst_axis_1e-16_ohm_m2": 20.2}, "structure": {"cell": {"a": 15.28, "b": 4.512, "c": 5.385, "beta": 90.69}, "sites": [["Ti", "4i", 0.0828, 0, 0.5849], ["Ti", "4i", 0.1672, 0, 0.0995], ["Ti", "4i", 0.3515, 0, 0.1918], ["Ti", "4i", 0.4559, 0, 0.7245], ["Ta", "4i", 0.2678, 0, 0.6484], ["Rh", "2a", 0, 0, 0]], "relaxed_in": "r²SCAN", "starting_structure": "a calculated one from the Alexandria database"}, "ground_state": {"method": "r²SCAN", "program": "dft", "energy_above_hull_meV_per_atom": 42, "magnetic_order": "antiferromagnetic", "kind_of_order_is_decided_in_this_method": false}, "notes_on_the_results": {"notes": ["The plasma frequency is 2.67 eV along a, 2.35 along c and 2.28 along b, with a root mean square of 2.44. On their own k-mesh, these sums have 0.98 states per eV and atom at the Fermi level.", "The resistivity times λ is 16.3 × 10⁻¹⁶ Ω m² at 4° from [101], 19.2 at 22° from c and 20.2 along b, with a harmonic mean of 18.4.", "The remaining notes are on the crystal's structure and ground state.", "The magnetic order is undecided, since the lowest states are too close to rank with confidence. DFT often gives a metal weak moments that the real one lacks, so this one's may not be real."]}, "run_times": {"this_property": ["r²SCAN single point with band energies, 22 runs (11 atoms, 480 k-points, spin-polarised): from 54 s to 2.1 min (both of those: bands at 625 k-points) on 16 vCPUs (AMD EPYC), summing to 31 min.", "BoltzTraP2, band interpolation and Boltzmann transport, 4 runs (11 atoms): from 6 s (20 bands, 113 irreducible k-points) to 28 s (22 bands, 2,261 irreducible k-points) on 4 vCPUs (AMD EPYC), summing to 49 s.", "BoltzTraP2, band interpolation and Boltzmann transport (11 atoms, 22 bands, 6,253 irreducible k-points): 2.3 min on 32 vCPUs (AMD EPYC).", "Together these used 9.6 vCPU-hours."]}}